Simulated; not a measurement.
{"property": "core-level binding energies and their shifts (XPS)", "surface": "Ge(100)-(2×1), with one SH and one H on each dimer, and every SH on the same side of the row", "species": "What this step leaves on the surface.", "step": "First ligand exchange, on Ge(100)-(2×1), with one SH and one H on each dimer, and every SH on the same side of the row: MoO₂Cl₂ binds at S–H and loses Cl as HCl", "equation": "S–H* + MoO₂Cl₂ → S–MoO₂Cl* + HCl", "notation": "A star marks what is bound to the surface.", "molecules": ["MoO₂Cl₂, dichlorodioxomolybdenum", "HCl, hydrogen chloride"], "structure_from": "r²SCAN+rVV10 in our DFT code relaxed it, after a search with a learned potential. In that functional the step's energy is -0.16 eV, where a negative one is downhill. That doesn't show that the step occurs, and the product may have lower forms.", "series": ["Core levels after a step on several surfaces: MoO₂Cl₂ binds at X–H and loses Cl as HCl, changing the surface"], "slab": "The slab was cut from the bulk crystal, with 7 atomic layers and an H-capped back. The lowest 2 layers and their H are held. The best arrangements from annealing with the learned potential PET-MAD-S were at most 0.01 eV lower in DFT. Here its cell has 56 Ge, 4 S, 23 H, Mo, 2 O and Cl in all, on 1.28 nm², which makes 0.78 of the added species per nm².", "definition": "A binding energy is the energy that takes one electron out of that atom's core shell, with the other electrons relaxed and the nuclei held, as in the main line of an X-ray photoelectron spectrum (XPS). It counts from the clean face's vacuum level, with the substrate's own lines held where they are on the clean face, as spectra are aligned in practice. A measured spectrum counts from the sample's Fermi level, and so lies several eV lower, so it's the distances between the lines here, the substrate's included, that compare with one. A shift is this line less the other, so that a positive one is a higher binding energy. Its initial-state part is the change in the depth of the shell's Kohn–Sham level without a hole, and its final-state part is the rest, which is negative where the hole is better screened. Satellites, multiplets and vibrations are left out.", "method": "Plane-wave PAW DFT in VASP 6.6.1, in r²SCAN, HSE06 and PBEsol, all on that one structure, with a cutoff of 450 eV, real-space projectors, Gaussian smearing of 0.05 eV, a shifted 2×2 mesh, and the Coulomb kernel cut off across the vacuum. The PAW files are Ge_d, S_GW, H, Mo_sv, O and Cl_GW. Each energy is the difference of two self-consistent total energies, with and without the hole (ΔSCF). The hole is spherical and has no spin, and the rest of the core is frozen. The runs have no spin. The electron leaves the slab. Our own classical correction turns the thin slab, with a hole in every cell, into a thick solid with one hole. It treats the hole as a charge in a layered dielectric (after Komsa and Pasquarello, Phys. Rev. Lett. 110, 095505, 2013), whose permittivity is the slab's own answer to a field in r²SCAN. With a hole the bands' fillings are held, with few or no empty bands, so VASP's warnings of too few bands and of their order are expected. The energy is minimised until a step gains under 3 meV, or for at most 16 steps (twice, if those still gain over 30), in PBEsol from the ground state's orbitals, and then in each other functional from the last one's. That aims at the state which grows out of the ground state, though where the hole pulls an empty level down, electrons can drift into it. Ge's 3d shell is in the valence, so a hole in its 3p shell stands in for one in 3d. HSE06 took one point of that mesh, plus r²SCAN's change from there to the whole mesh. Charges are Bader's, from critic2, and count the hole's own. They're only a rough guide to a shift, since a hole makes its atom's basin swell, and the border between two atoms of one element moves easily. So a species' gain of Bader electrons overstates what the hole draws from the slab, most of all where its atom is bonded to the surface. A bond here is a distance within about 0.4 Å of the sum of two covalent radii.", "scale": "", "known_errors": "Our lab check was on bare and ended faces of Si, Ge, diamond and SiC, small organic molecules on Si and Ge, and bare III–V faces. r²SCAN missed 31 measured shifts between two lines of one element in one sample by 0.12 eV on average, or 25% of their mean size (HSE06 by 0.12 eV and PBEsol by 0.14 eV), and by 0.6 at most, and had the right sign in 24 of the 25 of 0.2 eV or more. It missed 6 distances between lines of unlike elements by 0.17 eV on average, or 0.06% (HSE06 by 0.16 eV and PBEsol by 0.24 eV), and by 0.3 at most. In a change of those from one species or surface to another it missed by 0.23 eV, or 25% of the changes' mean size. That met our own marks. It had no case like this one, with such a species on this sort of substrate, so these values' errors may be larger. A transition metal's own line in a compound is less sure: r²SCAN missed 6 measured shifts of Ti, Cr, Fe and Co between gases by 0.45 eV on average, or 18% (HSE06 by 0.30 eV). The scale of Mo is set in a metallic crystal, and carries over to other materials less well. On such scales r²SCAN's binding energies of gases were off from measurements by -0.1 to +0.1 eV for Sn, -1.2 to -0.3 eV for Ti, -1.1 to -0.3 eV for Cr, +0.3 to +0.4 eV for Fe and +0.2 to +0.9 eV for Co (at most 0.3%), and no other element was tested. A distance between such a line and another element's has that error too, and shifts between like compounds should be surer. On the molecules by which we chose the PAW files, r²SCAN's shifts differed on average from those of all-electron PySCF, whose whole core relaxes, by 0.17 eV for Mo (3%; 4 molecules; 0.04 eV in the final-state part alone), 0.09 eV for Cl (3%; 7 molecules; 0.03 eV in the final-state part alone), 0.03 eV for O (2%; 8 molecules; 0.05 eV in the final-state part alone), 0.29 eV for S (6%; 6 molecules; 0.05 eV in the final-state part alone) and 0.04 eV for Ge (1%; 5 molecules; 0.10 eV in the final-state part alone). In tests on a few insulators and semiconductors, a line moved by 0.03 eV on average and 0.16 at most with the holes twice as far apart, at the same coverage (21 holes, in PBEsol); by 0.03 eV on average and 0.10 at most with a thicker slab (9 holes, in PBEsol); by 0.01 eV on average and 0.08 at most with a finer k-mesh (15 holes, in PBEsol); by 0.03 eV on average and 0.13 at most with a cutoff of 600 eV and exact projectors (9 holes, in r²SCAN). No shift of a surface species from a free molecule was checked against measurements, and such a one also has the error of the face's vacuum level. The lines are for this coverage, and include the field of the species in the other cells. In three PBEsol tests outside metals, a quarter of the coverage moved a line by 0.14 to 0.37 eV, or 14 to 27% of the species' change to the vacuum level. A line also depends on its structure: bonds 0.02 Å shorter moved one molecule's Hf 4f by 0.22 eV.", "substrate": {"about": "Its own lines are of a hole on one atom near the clean slab's middle, which is only 6 Å under its outermost atoms, moved by their initial-state shifts to the mean of that element's atoms there.", "binding_energy_eV": {"Ge 3d5/2": {"r²SCAN": 34.16, "HSE06": 34.25, "PBEsol": 34.18}}, "standard_deviation_of_those_atoms'_levels_in_r²SCAN_eV": {"Ge": 0.11}, "electronic_permittivity_in_the_slab's_middle_in_r²SCAN": 14.6, "change_of_the_vacuum_level_from_the_clean_face's_in_r²SCAN_eV": 0.19}, "lines": [{"line": "Mo 3d5/2", "atom": "Mo1", "which_is": "Mo in ClMoO2, bonded to 2 O and Cl, and to S of the surface", "atoms_like_it_with_itself": 1, "bond_lengths_ang": {"O": [1.68, 1.71], "Cl": [2.28], "surface S": [2.26]}, "height_over_the_clean_face's_outermost_heavy_atom_ang": 0.1, "doubt": "Its energy was slow to settle, probably as electrons drifted into a level that the hole pulls down. So every functional's value may include some or all of that transfer, and a measured line may be split, or lie higher. The functionals differ by over 1 eV, which is far more than usual.", "binding_energy_eV": {"r²SCAN": 236.01, "HSE06": 236.72, "PBEsol": 235.61}, "shifts": [{"from": "free MoO2Cl2's Mo bonded to 2 O and 2 Cl", "eV": {"r²SCAN": -3.61, "HSE06": -3.55, "PBEsol": -3.53}, "initial-state_part_in_r²SCAN_eV": -0.73, "final-state_part_in_r²SCAN_eV": -2.88}], "in_r²SCAN": {"bader_charge_without_and_with_the_hole_e": [2.28, 1.89], "species'_gain_of_bader_electrons_with_the_hole": 0.87, "correction_for_the_hole's_images_already_included_eV": 2.43}}, {"line": "Cl 2p3/2", "atom": "Cl2", "which_is": "Cl in ClMoO2, bonded to Mo", "atoms_like_it_with_itself": 1, "bond_lengths_ang": {"Mo": [2.28]}, "height_over_the_clean_face's_outermost_heavy_atom_ang": -0.1, "doubt": "Its energy was slow to settle, probably as electrons drifted into a level that the hole pulls down. So every functional's value may include some or all of that transfer, and a measured line may be split, or lie higher. ", "binding_energy_eV": {"r²SCAN": 204.19, "HSE06": 204.26, "PBEsol": 204.14}, "shifts": [{"from": "free MoO2Cl2's Cl bonded to Mo", "eV": {"r²SCAN": -2.35, "HSE06": -2.33, "PBEsol": -2.42}, "initial-state_part_in_r²SCAN_eV": -0.38, "final-state_part_in_r²SCAN_eV": -1.97}], "in_r²SCAN": {"bader_charge_without_and_with_the_hole_e": [-0.54, 0.06], "species'_gain_of_bader_electrons_with_the_hole": 0.37, "correction_for_the_hole's_images_already_included_eV": 2.56}}, {"line": "O 1s", "atom": "O3", "which_is": "O in ClMoO2, bonded to Mo", "atoms_like_it_with_itself": 2, "bond_lengths_ang": {"Mo": [1.71]}, "height_over_the_clean_face's_outermost_heavy_atom_ang": -1.3, "doubt": "Its energy was slow to settle, probably as electrons drifted into a level that the hole pulls down. So every functional's value may include some or all of that transfer, and a measured line may be split, or lie higher. ", "binding_energy_eV": {"r²SCAN": 535.55, "HSE06": 535.61, "PBEsol": 535.59}, "shifts": [{"from": "free MoO2Cl2's O bonded to Mo", "eV": {"r²SCAN": -2.85, "HSE06": -2.83, "PBEsol": -2.87}, "initial-state_part_in_r²SCAN_eV": -0.52, "final-state_part_in_r²SCAN_eV": -2.33}], "in_r²SCAN": {"bader_charge_without_and_with_the_hole_e": [-0.88, -0.61], "species'_gain_of_bader_electrons_with_the_hole": 0.52, "correction_for_the_hole's_images_already_included_eV": 2.46}}, {"line": "S 2p3/2", "atom": "S4", "which_is": "surface S bonded to Ge, and to Mo of the species", "atoms_like_it_with_itself": 1, "bond_lengths_ang": {"Ge": [2.3], "species Mo": [2.26]}, "height_over_the_clean_face's_outermost_heavy_atom_ang": 0.1, "doubt": "Its energy was slow to settle, probably as electrons drifted into a level that the hole pulls down. So every functional's value may include some or all of that transfer, and a measured line may be split, or lie higher. ", "binding_energy_eV": {"r²SCAN": 167.03, "HSE06": 167.12, "PBEsol": 167.05}, "in_r²SCAN": {"bader_charge_without_and_with_the_hole_e": [-0.66, -0.44], "correction_for_the_hole's_images_already_included_eV": 2.5}}], "agreement_of_the_functionals": {"shifts_whose_sign_they_agree_on": 3, "shifts_whose_sign_they_disagree_on": 0, "their_mean_span": "0.07 eV, or 2% of the shifts' mean size"}, "clean_face's_top_atoms'_binding_energies_in_r²SCAN_eV": ["S bonded to H and Ge, 0.1 Å deep: 167.14"], "structure": {"about": "In Å, with z along the outward normal. The atoms with lines are numbered, and the rest of the species and the slab's nearest atoms follow.", "cell_ang": [[11.313, 0.0, 0.0], [0.0, 11.313, 0.0], [0.0, 0.0, 23.0]], "atoms": ["Mo1 0.00 0.00 0.00", "Cl2 -2.03 -1.02 -0.16", "O3 0.37 0.94 -1.38", "S4 1.56 -1.64 0.03", "O 0.13 0.93 1.40", "Ge 1.61 -1.97 -2.24", "H -2.16 1.88 -0.72", "H -2.83 -3.80 -0.14", "H -4.95 -1.19 -0.74", "Ge -0.56 2.97 -3.47", "Ge 2.44 0.01 -3.46", "Ge -2.46 2.10 -2.21", "H 3.69 -4.08 -0.80", "Ge 0.93 1.48 -4.76", "S 3.61 1.63 -0.19", "H 0.83 4.42 -0.77", "Ge 3.35 -3.75 -2.26"]}, "run_times": ["the ground state of a slab in VASP, in PBEsol and then r²SCAN, with its answer to a field (87 atoms): 951 s on 16 vCPUs (AMD EPYC).", "the ground state of a slab in VASP, in PBEsol and then r²SCAN and then HSE06 (87 atoms): 3,566 s on 16 vCPUs (Intel Xeon).", "a core hole of a slab in VASP, in PBEsol and then r²SCAN, 4 runs (87 atoms): 576 to 747 s each on 16 vCPUs (AMD EPYC, Intel Xeon).", "a core hole of a slab in VASP, in PBEsol and then r²SCAN and then HSE06, 4 runs (87 atoms): 1,327 to 2,325 s each on 16 vCPUs (AMD EPYC, Intel Xeon).", "a core hole of a slab in VASP, in r²SCAN (87 atoms): 530 s on 16 vCPUs (AMD EPYC).", "a core hole of a slab in VASP, in r²SCAN and then HSE06 (87 atoms): 2,423 s on 16 vCPUs (AMD EPYC)."]}